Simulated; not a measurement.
{"fragment": "MoOF4", "formula": "MoOF4", "covered_by": "C2H5*, 4 in the cell, or 3.6 a nm²", "face": "Mo(110)", "about": "Part of a network of reactions for the thermal atomic layer deposition of Mo on itself. The slab was cut from the crystal at rev-vdW-DF2's lattice (a = 3.149 Å), and is 6.7 Å thick, with its lowest 50% of atoms held. In rev-vdW-DF2's tests of this slab with Cl, CO and an adatom, a finer k-mesh than the energies' moved an energy of adsorption by up to 0.03 eV (1.5%), a wider cell (where the site was the same) by 0.02 eV (0.8%), and more held layers by 0.02 eV (0.9%), where the percentages are of those energies' mean size. ", "method": "Plane-wave PAW DFT in our DFT code. rev-vdW-DF2 made the structures and vibrations, from starts that learned potentials proposed, and r²SCAN+rVV10, optB88-vdW and RPBE are single points on those structures. optB88-vdW is close kin to rev-vdW-DF2, so their agreement shows little. RPBE has no dispersion, so it binds large fragments too weakly, to the slab and to each other. A star marks what is adsorbed. Energies are electronic, with no zero-point energy unless they say so. PET-MAD ran with D3 dispersion. The slab is Mo64, with its lowest 32 atoms held, in a cell of 1.12 nm² by 22.5 Å, with a dipole correction. Its k-mesh is 2×2 shifted for structures and 3×3 for energies, which are extrapolated from a Gaussian smearing of 0.2 eV. Each energy had a search for lower electronic states. rev-vdW-DF2's also tested for a magnet, and the other methods have spin only where it found one. In a bond or a structure the slab's atoms are marked (s) and the layer's (l), and z is from the slab's highest atom under the layer alone. Atoms count as bonded within 1.22 times the sum of their covalent radii plus 0.1 Å, and hollows of different stacking aren't told apart. Wavenumbers are with the slab held still, so by the reduced mass the stretch of a bond to one of its atoms is too low, by up to about half where that atom is much the lighter. The layer is held still too, so the stretch of a heavy atom's bond to one of its light atoms can be several times too low. The layer's copies are spectators, and whatever the equation names is added to them. Every structure has that same count, which stay whole on the slab but are arranged anew, and its energy is taken against the layer alone, as its own search arranged it, which needn't be the lowest way. What is added can squeeze the spectators into the rest of a small cell, which can cost more than on a wide face at this coverage. Only a metal atom that is added, bare or in a complex, may bond to spectators, and not if one of its ligands is their like. Any other bond to one counts as another species, and so as another step. Whether such a layer would form, or last at a process's temperature, isn't tested here.", "the_layer_alone_in_rev-vdW-DF2": {"copies_by_their_bonds": {"C to 1 Mo; C to 3 Mo; H to 1 Mo (×3)": 4}}, "known_errors": ["Against 9 binding energies of H, O and small molecules on Ru, Rh and Ir, derived from measurements, the mean absolute error was 0.33 eV (29% of the mean size) in rev-vdW-DF2, 0.49 (43%) in r²SCAN+rVV10, 0.33 (29%) in optB88-vdW and 0.29 (25%) in RPBE. In rev-vdW-DF2, all of them were too strong. RPBE's error is mostly that of NH₃ and two alkanes, which it binds too weakly or not at all. In rev-vdW-DF2, 7 differences between them of over 0.2 eV (0.61 on average) were 25% off, and 100% had the right sign. So rev-vdW-DF2 missed our pass mark (0.2 eV and 25%, with differences under 50% off and 85% right in sign). Trends between faces are barely tested. No measured case had a halogen, a precursor or a large ligand, or was on Mo or a compound.", "In all 26 whole reactions that were checked against tabulated enthalpies (of metal halides, carbonyls and RuO₄), all four methods put the way from the gaseous precursor to the film too far uphill, by a mean 1.6 to 1.9 eV a molecule (47% to 57% of the mean size). Their spread doesn't show this error, and how it's shared among the steps is unknown.", "That check is of clean faces. Among spectators only two values were checked, water's binding among O on Ru and CO's barrier to burning among O on Rh (with 0.44 of a layer, against the measured 0.5), and the mean absolute error was 0.18 eV (20% of the mean size) in rev-vdW-DF2, 0.33 (37%) in r²SCAN+rVV10, 0.18 (21%) in optB88-vdW and 0.27 (30%) in RPBE. These are too few for a pass.", "A lower arrangement may exist. A fragment that is no step's reactant has seldom had such a start.", "Of 161 random states and tops on covered faces, a search twice as long from another seed found one lower by over 0.1 eV for 29 (18%), by 1.12 eV at most, and only a higher one for 25. It found one for 1 of the 2 that had none.", "In 14 random cases with no spin in the narrower cells, VASP's r²SCAN+rVV10 gave the saddles' heights over their two ends within 0.008 eV of this program's on average (1.0% of their mean size), and 0.04 eV at worst."], "search": "The learned potential PET-MAD relaxed 56 starts, and then 32 changes to the lowest. The starts brought the free molecule down onto the layer or into a hole in it, or took its poses from the clean face, so a lower form may lie behind a barrier. Some were set aside, as it broke up (6 starts). Another learned potential relaxed the lowest again. DFT relaxed 5 of the proposed structures.", "reaction": "MoOF4(g) → MoOF4*", "its_energy_eV": {"covered": {"rev-vdW-DF2": -3.56, "r²SCAN+rVV10": -4.26, "optB88-vdW": -3.72, "RPBE": -1.41, "range": "2.85 eV, 88% of their mean size (0.70 eV without RPBE)", "signs": "agree"}, "clean": {"rev-vdW-DF2": -3.61, "r²SCAN+rVV10": -4.19, "optB88-vdW": -3.7, "RPBE": -2.01}}, "rise_from_the_clean_face_eV": {"rev-vdW-DF2": 0.05, "r²SCAN+rVV10": -0.06, "optB88-vdW": -0.02, "RPBE": 0.6, "range": "0.66 eV, 362% of their mean size (0.11 eV without RPBE)", "signs": "differ"}, "entrance": "PET-MAD pressed the molecule through the layer onto the slab and lifted it off in several ways, and DFT relaxed only the highest point of the lowest one or two, with the height of its centre held and springs that keep its bonds from stretching far, which can raise it. A point whose layer then moved by over 0.8 Å is passed over, so the easiest way in may be lower. It lay 5.1 Å from the slab, and at -0.83 eV against the free molecule in rev-vdW-DF2. So no clear barrier over the gas was seen, but the potential may hide one further in.", "in_rev-vdW-DF2": {"bonded": "Mo to 4 Mo; F to 1 Mo (×3); O to 3 Mo", "bonded_on_the_clean_face": "Mo to 4 Mo; F to 1 Mo (×3); O to 3 Mo", "bonds_to_the_slab_Å": {"Mo1–Mo(s)": [2.58, 2.77, 2.82, 3.13], "F3–Mo(s)": [2.17], "F4–Mo(s)": [2.19], "F5–Mo(s)": [2.24], "O6–Mo(s)": [2.06, 2.09, 2.21]}, "own_bonds_Å": {"Mo1–F2": 1.94, "Mo1–F3": 2.09, "Mo1–F4": 2.0, "Mo1–F5": 2.06, "Mo1–O6": 2.1}, "bader_charge_e": -2.2, "bader_charges_e": {"Mo1": 1.62, "F2": -0.66, "F3": -0.7, "F4": -0.69, "F5": -0.68, "O6": -1.09}, "work_function_eV": {"the_layer_alone": 3.19, "with_it": 3.87}, "wavenumbers_cm-1": "73 93 123 151 176 183 204 224 245 284 310 330 392 408 466 472 493 551", "to_the_nearest_spectators_Å": ["F2–H(l) 2.05", "F4–H(l) 2.16", "F3–H(l) 2.38"], "structure_Å": "Mo1 0.00 0.00 2.02; F2 -1.09 -0.85 3.38; F3 -1.59 1.35 2.14; F4 0.99 1.74 2.12; F5 1.93 -0.63 2.34; O6 0.16 -1.95 1.26; Mo(s) -1.82 1.55 -0.01; Mo(s) -0.99 -0.99 -0.15; Mo(s) 0.95 1.64 -0.06; Mo(s) 1.78 -0.98 0.13; Mo(s) 0.04 -3.58 -0.04; H(l) -1.99 -2.61 2.82; H(l) 2.17 3.27 3.08; H(l) -3.96 1.42 1.94"}, "doubts": ["Some of these results are doubtful; see the notes after them."], "notes_on_the_results": {"doubts": ["On PET-MAD 6 of 56 starts of MoOF4* broke up, so it may split where it reaches the slab, as most of those starts put it in a ready hole in the layer. Its state is only the lowest that stayed whole.", "On PET-MAD 55 of 112 starts of MoOF4* on the clean face broke up, so it may split as it lands. Its state is only the lowest that stayed whole."]}, "run_times": ["a search for a fragment's layers with the learned potential PET-MAD (141 atoms): 2,968 s on 16 vCPUs (AMD EPYC).", "anneals by molecular dynamics, and relaxations with a learned potential, and not DFT (92 atoms): 131 s on one shared H100.", "relaxations with a learned potential, and not DFT, 2 runs (92 to 98 atoms): 1 to 2 s each on one shared H100.", "rev-vdW-DF2 relaxation of a slab in our DFT code, 10 runs (92 to 98 atoms): 65 to 343 s each on 16 vCPUs (AMD EPYC, Intel Xeon).", "rev-vdW-DF2 single point on a slab in our DFT code, with a search for lower electronic states, 7 runs (92 to 98 atoms): 44 to 1,581 s each on 16 vCPUs (AMD EPYC, Intel Xeon).", "a search for a fragment's poses with the learned potential PET-MAD (70 atoms): 1,180 s on 16 vCPUs (AMD EPYC).", "a search for a fragment's poses among spectators with the learned potential PET-MAD (98 atoms): 972 s on 16 vCPUs (AMD EPYC).", "r²SCAN+rVV10 single point on a slab in our DFT code, with a search for lower electronic states, 4 runs (92 to 98 atoms): 171 to 746 s each on 16 vCPUs (AMD EPYC, Intel Xeon).", "optB88-vdW single point on a slab in our DFT code, with a search for lower electronic states, 4 runs (92 to 98 atoms): 132 to 379 s each on 16 vCPUs (AMD EPYC, Intel Xeon).", "RPBE single point on a slab in our DFT code, with a search for lower electronic states, 4 runs (92 to 98 atoms): 47 to 323 s each on 16 vCPUs (AMD EPYC, Intel Xeon).", "rev-vdW-DF2 force constants of an adsorbate by finite differences in our DFT code (98 atoms): 1,155 s on 16 vCPUs (Intel Xeon).", "rev-vdW-DF2 relaxation with a molecule's height held in our DFT code, with the learned potential PET-MAD choosing the steps, 2 runs (98 atoms): 269 to 579 s each on 16 vCPUs (AMD EPYC, Intel Xeon)."]}